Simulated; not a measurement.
{"material": "amorphous Ge₂₆Si₂₅Ag₁₂Se₃₇", "family": "infrared chalcogenide glasses", "design": {"base": "Se", "second": "Ge", "second_percent": 26, "third": "Ag", "third_percent": 12, "fourth": "Si", "fourth_percent": 25}, "nominal_atomic_percent": {"Ag": 12.0, "Ge": 26.0, "Se": 37.0, "Si": 25.0}, "method": "The learned potential PET-MAD-S 1.6 cooled 6 melts of about 100 atoms (starting temperature 1200 to 1400 K) at 13 to 16 K/ps, under 1 GPa and with its pressure corrected to DFT's, to 45% of their starting temperature, and then to 300 K in a few ps. r²SCAN+rVV10 then relaxed each glass's atoms and volume at 0 K. The melts were cooled under a load, which was chosen to bring six trial glasses near their measured densities. So fast a quench leaves more disorder than a real glass has, and the composition may really crystallise or unmix. VASP then calculated the cells in r²SCAN+rVV10 at one k-point, without spin. A cell counts as relaxed if no force is over 0.15 eV/Å. A learned potential proposes how the ions follow a strain or a field, and directions in which it slides are pinned. That can leave one cell's modulus a fifth too high. The moduli are Voigt's averages, an upper bound. Neighbours are counted within 0.4 Å of the sum of their covalent radii but not across four-membered rings, and their means are over the atoms. The mean bond length averages each kind of bond's median. The formation energy is from the elements' crystals and molecules, whose runs had their own cutoff and k-meshes, with no correction. The electrons' responses are plain r²SCAN's. The spectrum is of independent electrons on a finer mesh, with the empty bands raised by HSE06's shift. Tauc's line is fitted where α is 100,000 to 400,000 per cm. The index is at 1550 nm, from that spectrum alone. The index leaves out the defects' absorption, below the Tauc gap or under 0.25 eV in r²SCAN. A nearly gapless cell's index can be a fifth from the others'.", "check_against_measurements": {"summary": "Against measurements on chalcogenide films and glasses, this method's mean error, and its root-mean-square error in a change, were: density 3% low and 4% (32 cases, and 1 with no value); Young's modulus 14% low and 20% (32 cases); index 7% high and 11% (18 cases); dielectric constant κ 4% high and 24% (8 cases, and 2 with no value); Tauc gap 22% low and 29% (27 cases). Over amorphous materials of all sorts, they were 1% high and 2% for 50 bond lengths, and 1% high and 13% for 53 coordination numbers. Between like materials the Tauc gap did no better than predicting no change. There were too few cases to judge dielectric constant κ. No formation energy or thermal conductivity was compared.", "properties": {"density": {"bar": "met", "least_change_taken_as_resolved": "10%"}, "Young's modulus": {"bar": "missed, with an error in a change of 20%, against a bar of 13% and 44% for predicting no change", "least_change_taken_as_resolved": "22%"}, "refractive index": {"bar": "missed, with an error in a change of 11%, against a bar of 3.5% and 22% for predicting no change", "least_change_taken_as_resolved": "13%"}, "mean bond length": {"bar": "missed, with an error in a change of 2.7% among films, against a bar of 2% and 22% for predicting no change", "least_change_taken_as_resolved": "4%"}, "mean coordination number": {"bar": "missed, with an error in a change of 13% (15% among films), against a bar of 10% and 69% for predicting no change", "least_change_taken_as_resolved": "17%"}}, "failed": {"Tauc gap, between like materials": "an error in a change of 29%, against a bar of 9% and 24% for predicting no change"}}, "remarks": ["Tauc's line is fitted to the cells' mean r²SCAN spectrum of independent electrons, raised by that much, where α is 100,000 to 400,000 cm⁻¹."], "caution": "Some of these results are doubtful; see the notes after them.", "density_g_per_cm3": {"mean": 4.763, "standard_error": 0.029, "cells": 6}, "youngs_modulus_gpa": {"mean": 45.54, "standard_error": 1.449, "cells": 6}, "refractive_index": {"mean": 4.011, "standard_error": 0.064, "cells": 4}, "tauc_gap_ev": {"mean": 0.421, "standard_error": 0.11, "cells": 4}, "mean_coordination": {"mean": 3.71, "standard_error": 0.024, "cells": 6}, "mean_bond_length_angstrom": {"mean": 2.503, "standard_error": 0.005, "cells": 6}, "formation_energy_ev_per_atom": {"mean": -0.035, "standard_error": 0.007, "cells": 6}, "reuss_lower_bound_on_youngs_modulus_gpa": 43.799, "neighbours": {"Ag": {"Ag": {"number": 1.111, "median_distance_angstrom": 2.897}, "Ge": {"number": 1.375, "median_distance_angstrom": 2.654}, "Se": {"number": 1.944, "median_distance_angstrom": 2.736}, "Si": {"number": 0.653, "median_distance_angstrom": 2.534}}, "Ge": {"Ag": {"number": 0.635, "median_distance_angstrom": 2.654}, "Ge": {"number": 1.231, "median_distance_angstrom": 2.526}, "Se": {"number": 1.353, "median_distance_angstrom": 2.499}, "Si": {"number": 0.846, "median_distance_angstrom": 2.446}}, "Se": {"Ag": {"number": 0.631, "median_distance_angstrom": 2.736}, "Ge": {"number": 0.95, "median_distance_angstrom": 2.499}, "Si": {"number": 1.144, "median_distance_angstrom": 2.321}}, "Si": {"Ag": {"number": 0.313, "median_distance_angstrom": 2.534}, "Ge": {"number": 0.88, "median_distance_angstrom": 2.446}, "Se": {"number": 1.693, "median_distance_angstrom": 2.321}, "Si": {"number": 1.253, "median_distance_angstrom": 2.369}}}, "spectrum": {"note": "Near and below the gap it includes the defect states that so fast a quench leaves.", "photon_energy_ev": [0.4, 0.9, 1.4, 1.9, 2.4, 2.9, 3.4], "epsilon_2": [14.464, 6.414, 6.874, 8.735, 9.893, 11.177, 12.108]}, "notes_on_the_results": {"remarks": ["Cell 1 gave no response to a field. Its gap in r²SCAN is under 0.25 eV, which is too narrow for a finite field.", "Cell 2 gave no response to a field. Its gap in r²SCAN is under 0.25 eV, which is too narrow for a finite field.", "Cell 4 gave no response to a field. Its gap in r²SCAN is under 0.25 eV, which is too narrow for a finite field.", "Cell 3's response to a field is kept, but is doubtful. Its gap in r²SCAN is under 0.25 eV on the spectrum's finer mesh, and defect levels often inflate such a cell's ε∞, which here is 12.9.", "HSE06's highest filled and lowest empty levels at Γ, which may be a defect's, lie 0.48, 0.32, 0.69, 0.60 eV apart in the cells. It puts the six levels on each side of the gap 0.30 eV further apart, on average, than r²SCAN does.", "The cells' own indices are 4.075, 4.031, 3.886, 4.165, and those cells' mean density is 4.798 g/cm³.", "These cells' mean spectrum absorbs at the index's wavelength (α is about 70,000 cm⁻¹), so that figure is the real part."]}, "run_times": ["melt and quench on the learned potential PET-MAD-S 1.6 (with VASP's single points, to correct its pressure), 6 runs (100 atoms): 5,551 to 8,156 s each on 4 vCPUs (AMD EPYC).", "r²SCAN+rVV10 relaxation in VASP, 6 runs (100 atoms): 477 to 1,130 s each on 16 vCPUs (AMD EPYC).", "r²SCAN response to a field in VASP, with no result, 3 runs: 96 to 108 s each on 16 vCPUs (AMD EPYC, Intel Xeon).", "r²SCAN+rVV10 elastic constants in VASP, 6 runs (100 atoms): 584 to 996 s each on 16 vCPUs (AMD EPYC, Intel Xeon).", "HSE06 levels in VASP, 4 runs (100 atoms): 170 to 299 s each on 16 vCPUs (AMD EPYC).", "r²SCAN optical spectrum in VASP, 4 runs (100 atoms): 407 to 754 s each on 16 vCPUs (AMD EPYC).", "r²SCAN response to a field in VASP (100 atoms): 4,167 s on 16 vCPUs (AMD EPYC).", "r²SCAN+rVV10 force constants in VASP (100 atoms): 693 s on 16 vCPUs (AMD EPYC)."]}